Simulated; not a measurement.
{"series": "On fluorinated wurtzite ZnO(10-10), with 11.9 F per nm², GaL₃ hands one L to one Zn atom, and leaves with one of the surface's halogen atoms", "what_changes": "the ligand L", "about": "These values are gathered from the members' own records, and the series may have further members that aren't given here. A pair of members is compared in the methods that have both. The methods disagree on it if two put it in opposite orders, each by more than any stated margin, and it's otherwise too close to tell if one is within that margin. Signs are counted likewise. A percentage is null where the mean size is within the margin. Agreement between methods doesn't show that they're right.", "quantities": [{"quantity": "the saddle's energy from the gas, in eV", "methods_and_checks": ["A model of a step in thermal atomic layer etching. Materials and reagents are varied systematically, so this pair needn't be a known or workable etch. A star marks what is bound to the surface. Each gas is the one written molecule, though some would condense or form dimers, as those of Al and Ga do strongly. Plane-wave PAW DFT on slabs in the DFT code, with no zero-point terms. A learned potential proposed the structures, r²SCAN+rVV10 converged them, and any other method is a single point on those. This sort missed our check against the temperatures at which chlorosilanes begin to exchange Cl for F on fluoride powders, which tests only an order. Over 14 cases, the path's highest point over the free reagent in r²SCAN+rVV10 put 16 of 22 like pairs (73%) in the measured order, where the mark was 75% and chance gives 50%. No other reagent or sort of surface was tested. Si(CH₃)₄, which doesn't react, lay above SiCl₄ on 5 of the 5 fluorides that have both values, where the mark was 5 of 6. No single step's measured barrier was found. RPBE has no dispersion term, so can put a state that dispersion binds, as it does a large adsorbed molecule, far too high. The methods' agreement is therefore also counted without it. A search with twice the effort and another seed led DFT to a highest saddle or a product over 0.1 eV lower in 8 of 28 repeated cases (by up to 1.19 eV), and to another sort of outcome in 3. On bare oxides alone, it found a lower one in 4 of 7. "], "members": [{"member": "CH₃", "note": "F* + Ga(CH₃)₃ → CH₃* + GaF(CH₃)₂. Ga goes to a bridging F of the same Zn atom. The Ga–F bond is already made at the path's start, and its forming may have a barrier. In r²SCAN+rVV10 this path's own products lie 0.9 eV above the saddle. It's on the prepared surface, which can rebuild to a lower form. Its own record lists a doubt.", "r²SCAN+rVV10": -0.63, "HSE06-D3(BJ)": -0.5, "rev-vdW-DF2": -0.42, "RPBE": 0.63}, {"member": "Cl", "note": "F* + GaCl₃ → Cl* + GaFCl₂. Ga goes to a bridging F that isn't bonded to that Zn atom. The path also pulls the metal atom from its site. In r²SCAN+rVV10 this path's own products lie 1.6 eV above the saddle. No path was converged up to one of its minima, so a higher saddle may lie there. In r²SCAN+rVV10 another proposed path, which wasn't followed, has a saddle 0.5 eV lower. It's on the prepared surface, which can rebuild to a lower form. Its path ends far above the lowest product."}, {"member": "NMe₂", "note": "F* + Ga(NMe₂)₃ → NMe₂* + GaF(NMe₂)₂. NMe₂ is dimethylamide. Ga goes to a bridging F of the same Zn atom. The Ga–F bond is already made at the path's start, and its forming may have a barrier. In r²SCAN+rVV10 this path's own products lie 0.2 eV above the saddle. It's on the prepared surface, which can rebuild to a lower form. The gap all but closes on the way. Its own record lists a doubt.", "r²SCAN+rVV10": -0.91, "HSE06-D3(BJ)": -0.4, "rev-vdW-DF2": -0.4, "RPBE": 2.04}], "agreement": {"margin": 0.03, "all methods but RPBE": {"on_each_member's_sign": {"agree": 2, "disagree": 0}, "on_each_pair's_order": {"agree": 0, "disagree": 1}}, "all methods": {"on_each_member's_sign": {"agree": 0, "disagree": 2}, "on_each_pair's_order": {"agree": 0, "disagree": 1}}, "HSE06-D3(BJ) against r²SCAN+rVV10": {"on_each_member's_sign": {"agree": 2, "disagree": 0}, "on_each_pair's_order": {"agree": 0, "disagree": 1}, "mean_difference": 0.32, "mean_absolute_difference_as_percent_of_the_mean_size": 41.6, "mean_absolute_difference_in_changes_between_members_as_percent_of_their_mean_size": 135.7}, "rev-vdW-DF2 against r²SCAN+rVV10": {"on_each_member's_sign": {"agree": 2, "disagree": 0}, "on_each_pair's_order": {"agree": 0, "disagree": 0, "too_close_to_tell": 1}, "mean_difference": 0.36, "mean_absolute_difference_as_percent_of_the_mean_size": 46.8, "mean_absolute_difference_in_changes_between_members_as_percent_of_their_mean_size": 107.1}, "RPBE against r²SCAN+rVV10": {"on_each_member's_sign": {"agree": 0, "disagree": 2}, "on_each_pair's_order": {"agree": 0, "disagree": 1}, "mean_difference": 2.1, "mean_absolute_difference_as_percent_of_the_mean_size": 273.4, "mean_absolute_difference_in_changes_between_members_as_percent_of_their_mean_size": 603.6}}}, {"quantity": "the adsorption energy, in eV", "methods_and_checks": ["A model of a step in thermal atomic layer etching. Materials and reagents are varied systematically, so this pair needn't be a known or workable etch. A star marks what is bound to the surface. Each gas is the one written molecule, though some would condense or form dimers, as those of Al and Ga do strongly. Plane-wave PAW DFT on slabs in the DFT code, with no zero-point terms. A learned potential proposed the structures, r²SCAN+rVV10 converged them, and any other method is a single point on those. This sort missed our check against the temperatures at which chlorosilanes begin to exchange Cl for F on fluoride powders, which tests only an order. Over 14 cases, the path's highest point over the free reagent in r²SCAN+rVV10 put 16 of 22 like pairs (73%) in the measured order, where the mark was 75% and chance gives 50%. No other reagent or sort of surface was tested. Si(CH₃)₄, which doesn't react, lay above SiCl₄ on 5 of the 5 fluorides that have both values, where the mark was 5 of 6. No single step's measured barrier was found. RPBE has no dispersion term, so can put a state that dispersion binds, as it does a large adsorbed molecule, far too high. The methods' agreement is therefore also counted without it. A search with twice the effort and another seed led DFT to a highest saddle or a product over 0.1 eV lower in 8 of 28 repeated cases (by up to 1.19 eV), and to another sort of outcome in 3. On bare oxides alone, it found a lower one in 4 of 7. "], "members": [{"member": "CH₃", "note": "F* + Ga(CH₃)₃ → CH₃* + GaF(CH₃)₂. The gas is bound as an adduct, by its Ga to the surface's F. It's on the prepared surface, which can rebuild to a lower form. Its own record lists a doubt. In the adsorbed complex, from which the barrier counts, a ligand has all but passed to Zn133, which has moved 1.9 Å from its site and let go of O117. So the adsorption energy includes most of that transfer, and the barrier its undoing. ", "HSE06-D3(BJ)": -0.95, "rev-vdW-DF2": -0.93, "RPBE": -0.27}, {"member": "Cl", "note": "F* + GaCl₃ → Cl* + GaFCl₂. The gas is bound as an adduct, by its Ga to the surface's O. It's on the prepared surface, which can rebuild to a lower form. Its own record lists a doubt.", "r²SCAN+rVV10": -1.4, "HSE06-D3(BJ)": -1.15, "rev-vdW-DF2": -0.8, "RPBE": 0.72, "ωB97M-V": -1.24}, {"member": "NMe₂", "note": "F* + Ga(NMe₂)₃ → NMe₂* + GaF(NMe₂)₂. NMe₂ is dimethylamide. The gas is bound as an adduct, by its Ga to the surface's F. It's on the prepared surface, which can rebuild to a lower form. The gap all but closes on the way. Its own record lists a doubt.", "r²SCAN+rVV10": -2.48, "HSE06-D3(BJ)": -2.15, "rev-vdW-DF2": -1.96, "RPBE": 0.26}]}, {"quantity": "the reaction energy, in eV", "methods_and_checks": ["A model of a step in thermal atomic layer etching. Materials and reagents are varied systematically, so this pair needn't be a known or workable etch. A star marks what is bound to the surface. Each gas is the one written molecule, though some would condense or form dimers, as those of Al and Ga do strongly. Plane-wave PAW DFT on slabs in the DFT code, with no zero-point terms. A learned potential proposed the structures, r²SCAN+rVV10 converged them, and any other method is a single point on those. This sort missed our check against the temperatures at which chlorosilanes begin to exchange Cl for F on fluoride powders, which tests only an order. Over 14 cases, the path's highest point over the free reagent in r²SCAN+rVV10 put 16 of 22 like pairs (73%) in the measured order, where the mark was 75% and chance gives 50%. No other reagent or sort of surface was tested. Si(CH₃)₄, which doesn't react, lay above SiCl₄ on 5 of the 5 fluorides that have both values, where the mark was 5 of 6. No single step's measured barrier was found. RPBE has no dispersion term, so can put a state that dispersion binds, as it does a large adsorbed molecule, far too high. The methods' agreement is therefore also counted without it. A search with twice the effort and another seed led DFT to a highest saddle or a product over 0.1 eV lower in 8 of 28 repeated cases (by up to 1.19 eV), and to another sort of outcome in 3. On bare oxides alone, it found a lower one in 4 of 7. "], "members": [{"member": "CH₃", "note": "F* + Ga(CH₃)₃ → CH₃* + GaF(CH₃)₂. It's on the prepared surface, which can rebuild to a lower form. The surface after is in the lowest form that was found with the ligand on that atom, and not the path's own. In that form the metal atom has moved by 4.5 Å, and the value includes that. In that form, 1 of the surface's own O has changed site. That state's energy includes this, on which the methods can differ much. Its own record lists a doubt.", "r²SCAN+rVV10": -0.12, "rev-vdW-DF2": -0.23, "RPBE": -0.23, "HSE06-D3(BJ)": -0.04}, {"member": "Cl", "note": "F* + GaCl₃ → Cl* + GaFCl₂. It's on the prepared surface, which can rebuild to a lower form. The surface after is in the lowest form that was found with the ligand on that atom, and not the path's own. Its own record lists a doubt.", "r²SCAN+rVV10": -0.23, "rev-vdW-DF2": -0.21, "RPBE": -0.04, "HSE06-D3(BJ)": -0.27, "ωB97M-V": -0.21}, {"member": "NMe₂", "note": "F* + Ga(NMe₂)₃ → NMe₂* + GaF(NMe₂)₂. NMe₂ is dimethylamide. It's on the prepared surface, which can rebuild to a lower form. The gap all but closes on the way. The surface after is in the lowest form that was found with the ligand on that atom, and not the path's own. In that form, 1 of the surface's own O has changed site. That state's energy includes this, on which the methods can differ much. r²SCAN+rVV10 chose that product, and in rev-vdW-DF2, RPBE and HSE06-D3(BJ) the path's own is lower. Its own record lists a doubt.", "r²SCAN+rVV10": -0.8, "rev-vdW-DF2": -0.71, "RPBE": -0.08, "HSE06-D3(BJ)": -0.63, "ωB97M-V": -0.81}], "agreement": {"margin": 0.03, "all methods but RPBE": {"on_each_member's_sign": {"agree": 3, "disagree": 0}, "on_each_pair's_order": {"agree": 2, "disagree": 0, "too_close_to_tell": 1}}, "all methods": {"on_each_member's_sign": {"agree": 3, "disagree": 0}, "on_each_pair's_order": {"agree": 1, "disagree": 2}}, "rev-vdW-DF2 against r²SCAN+rVV10": {"on_each_member's_sign": {"agree": 3, "disagree": 0}, "on_each_pair's_order": {"agree": 2, "disagree": 0, "too_close_to_tell": 1}, "mean_difference": 0.0, "mean_absolute_difference_as_percent_of_the_mean_size": 19.1, "mean_absolute_difference_in_changes_between_members_as_percent_of_their_mean_size": 29.4}, "HSE06-D3(BJ) against r²SCAN+rVV10": {"on_each_member's_sign": {"agree": 3, "disagree": 0}, "on_each_pair's_order": {"agree": 3, "disagree": 0}, "mean_difference": 0.07, "mean_absolute_difference_as_percent_of_the_mean_size": 25.2, "mean_absolute_difference_in_changes_between_members_as_percent_of_their_mean_size": 30.9}, "ωB97M-V against r²SCAN+rVV10": {"on_each_member's_sign": {"agree": 2, "disagree": 0}, "on_each_pair's_order": {"agree": 1, "disagree": 0}, "mean_difference": 0.005, "mean_absolute_difference_as_percent_of_the_mean_size": 2.9, "mean_absolute_difference_in_changes_between_members_as_percent_of_their_mean_size": 5.3}, "RPBE against r²SCAN+rVV10": {"on_each_member's_sign": {"agree": 3, "disagree": 0}, "on_each_pair's_order": {"agree": 1, "disagree": 2}, "mean_difference": 0.267, "mean_absolute_difference_as_percent_of_the_mean_size": 88.7, "mean_absolute_difference_in_changes_between_members_as_percent_of_their_mean_size": 122.1}}}]}